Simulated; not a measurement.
{"formula": "Zr6BI12", "space_group": "R-3", "property": "electric field gradients and quadrupole couplings", "method": {"name": "r²SCAN+rVV10", "program": "dft", "known_error": "In our tests on 74 crystals, none a known magnet or with a U, 83 quadrupole couplings lay typically 10% from the measured ones, but small ones can be far off, and in four salts with nearly degenerate d orbitals Fe's Mössbauer splittings were mostly 1.6 to 3 times too large."}, "notes": ["The gradients are for atoms at rest. Vzz is the tensor's principal value of largest size. A coupling is the size of eQVzz/h, for the isotope's tabulated quadrupole moment Q (Stone, IAEA, INDC(NDS)-0833, 2021). A site's number counts its element's sites in the structure's order.", "Spin–orbit coupling is left out, which can move the gradients at and beside I. In our tests it moved some heavy elements' by next to nothing, and Bi's in Bi₂Se₃ by over half.", "The gradients are those of the magnetic state, whose order, uneven filling of the orbitals or slight distortion can give a site a gradient or an asymmetry that the structure's symmetry forbids. Where it makes a site's atoms differ, the largest is given. An NQR line leaves out the hyperfine field of that order, which would split it.", "The remaining notes are on the crystal's structure and ground state.", "Without a U, r²SCAN+rVV10 can turn an insulating oxide or halide with moments into a metal.", "r²SCAN+rVV10 can give a metal moments that are too large, or that the real one lacks, and can choose the wrong order."], "caution": "Some of these results are doubtful; see the notes after them.", "structure": {"cell": {"a": 14.618, "c": 10.037}, "sites": [["Zr", "18f", 0.0414, 0.1456, 0.8661], ["B", "3a", 0, 0, 0], ["I", "18f", 0.0222, 0.5862, 0.6656], ["I", "18f", 0.0511, 0.1779, 0.3262]], "relaxed_in": "r²SCAN+rVV10", "starting_structure": "a calculated one from the Materials Project"}, "values": {"sites": {"Zr": {"Vzz_1e21_V_per_m2": 2.48, "asymmetry": 0.47, "isotope": "91Zr", "quadrupole_coupling_size_MHz": 10.6, "highest_NQR_line_MHz": 3.04}, "B": {"Vzz_1e21_V_per_m2": 0.0}, "I1": {"Vzz_1e21_V_per_m2": -30.6, "asymmetry": 0.7, "Vzz_axis": "at 89° to its shortest bond (to Zr)", "isotope": "127I", "quadrupole_coupling_size_MHz": 508, "highest_NQR_line_MHz": 141}, "I2": {"Vzz_1e21_V_per_m2": -25.4, "asymmetry": 0.45, "Vzz_axis": "at 89° to its shortest bond (to Zr)", "isotope": "127I", "quadrupole_coupling_size_MHz": 423, "highest_NQR_line_MHz": 122}}}, "ground_state": {"method": "r²SCAN+rVV10", "program": "dft", "energy_above_hull_meV_per_atom": 0, "magnetic_order": "ferromagnetic", "kind_of_order_is_decided_in_this_method": false}, "notes_on_the_results": {"notes": ["By Löwdin's projections, I1's p orbital along the axis of Vzz holds 1.89 electrons, and the two across it 1.70 each on average; I2's p orbital along the axis of Vzz holds 1.86 electrons, and the two across it 1.68 each on average. These counts move charge from anions to cations, so they compare only between sites with like neighbours, and to about 0.03 electron. In our tests an imbalance of under 0.2 electron followed the gradient poorly.", "At B, Vzz is under 0.005 in size, and is counted as zero.", "At Zr, a coarser mesh of k-points may change the gradient by up to a quarter, or by 0.04 × 10²¹ V/m² where it is small.", "The remaining notes are on the crystal's structure and ground state.", "The magnetic order is undecided, since a rougher run with opposed spins, which are slight within the atomic spheres, ended near or below parallel spins and wasn't followed up.", "The moments vanish in a run with spin–orbit coupling, so the magnetic order that is given may exist only without it."]}, "run_times": {"this_property": ["r²SCAN+rVV10 single point with electric field gradients, 2 runs (19 atoms, spin-polarised): 96 s (162 k-points) and 2.8 min (7×7×7 k-mesh) on 16 vCPUs (AMD EPYC).", "r²SCAN+rVV10 single point (19 atoms, 162 k-points, spin-polarised): 1.7 min on 16 vCPUs (AMD EPYC).", "Together these used 97 vCPU-minutes."]}}